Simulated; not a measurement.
{"material": "Al(001) on VB(101) (CrB structure)", "family": "metal films on borides", "design": {"metal": "Al(001)", "substrate": "VB(101)"}, "interface": "Al(001) on VB(101) (CrB structure)", "metal_structure": "fcc", "model": "A clean film on a clean face, at 0 K. It is strained to a common cell with at least six of its atoms to a layer, and never to a smaller one or a multiple of that, even where the two lattices match, so it usually meets the face at many different sites. The work of adhesion is the work to part them, or twice the metal's surface energy if that is less. The contact angle follows from it by the Young–Dupré equation.", "method": "r²SCAN+rVV10 with PAW at 450 eV, in the DFT code. The learned potential PET-MAD searched for the face's reconstruction and the film's placing, and DFT relaxed the lowest that it found, with the ceramic's lower half held and the film's outer layers rigid. There is no dipole correction. Each material's crystal and surface energy, and an insulator's band edges, were calculated once beforehand, and aren't among this design's timed runs.", "check_against_measurements": {"summary": "The work of adhesion was compared with published wetting, mostly read at second hand (Samsonov 1973, Passerone 2006 and 2007, and others). Nearly all is of liquid drops, whose works were divided by 0.78, the median ratio of the liquids' measured tensions to the calculated surface energies. On 18 pairs, changes were 1.21 J/m² off, against 1.36 for predicting none. All 18 were calculated to wet fully, though 13 were measured at over 90°, perhaps on oxidised faces. Each value is then twice the metal's surface energy, whatever the substrate. With one disputed pair, Cu on TiB₂, the method is no better than predicting no change. The height is unchecked. Those pairs are all on TiB₂, ZrB₂ and HfB₂, so the other borides are unchecked, as are films of Sb, Bi and compounds.", "properties": {"work of adhesion": {"bar": "missed, with an error in a change of 1.21 J/m² where at most 0.45 was allowed, and 55% of signs right where 80% were needed", "least_change_taken_as_resolved": "1.3 J/m²"}}}, "known_limit": "The work to part is the strained film's, while the metal's surface energy is the unstrained one. The contact angle, the cap on the work of adhesion and any interface energy therefore mix the two, and may be biased where the strain changes the film's area by over 5%, as it does in this cell. The size of that bias wasn't calculated.", "caution": "Some of these results are doubtful; see the notes after them.", "work_of_adhesion_J_per_m2": 2.39, "work_to_part_J_per_m2": 3.28, "work_to_part_before_sides_relax_J_per_m2": 4.1, "work_to_part_by_PET_MAD_J_per_m2": 3.06, "given_back_as_sides_relax_J_per_m2": {"film": 0.69, "ceramic": 0.13}, "contact_angle_degrees": 0, "metal_surface_energy_J_per_m2": 1.2, "ceramic_surface_energy_mean_of_both_faces_J_per_m2": 3.91, "first_layer_above_highest_ceramic_atom_angstrom": 1.55, "first_layer_to_nearest_ceramic_atom": {"Al–V": {"least_angstrom": 2.53, "mean_angstrom": 2.63, "film_atoms": 9, "film_atoms_near_the_least": 9, "near_means_within_angstrom": 0.35}, "Al–B": {"least_angstrom": 2.17, "mean_angstrom": 2.26, "film_atoms": 9, "film_atoms_near_the_least": 9, "near_means_within_angstrom": 0.35}}, "in_the_top_angstrom_of_a_cell_of_the_bare_face": "4 B and 2 V", "area_angstrom2": 67.6, "film_principal_strains": [-0.0007, -0.0555], "angle_as_laid_between_film_shortest_in_plane_bond_and_face_shortest_repeat_degrees": 0.0, "k_mesh": [3, 3, 1], "crystals": ["VB is indexed in Cmcm, with a = 3.025 Å, b = 7.993 Å, c = 2.954 Å, as DFT relaxed it. It started from the Crystallography Open Database's entry 2107291, which PET-MAD relaxed first."], "structure_relaxed_by_PET_MAD": {"cell_angstrom": [[0.0, 7.993, 0.0], [-8.457, 0.0, 0.0], [0.0, 0.0, 26.509]], "elements": ["V", "V", "V", "V", "B", "B", "B", "B", "V", "V", "V", "V", "B", "B", "B", "B", "V", "V", "V", "V", "B", "B", "B", "B", "V", "V", "V", "V", "B", "B", "B", "B", "V", "V", "B", "B", "V", "V", "B", "B", "V", "V", "V", "V", "B", "B", "B", "B", "V", "V", "V", "V", "B", "B", "B", "B", "V", "V", "V", "V", "B", "B", "B", "B", "Al", "Al", "Al", "Al", "Al", "Al", "Al", "Al", "Al", "Al", "Al", "Al", "Al", "Al", "Al", "Al", "Al", "Al", "Al", "Al", "Al", "Al", "Al", "Al", "Al", "Al", "Al", "Al", "Al", "Al", "Al", "Al", "Al", "Al", "Al", "Al"], "positions_angstrom": [[-3.676, 5.207, 5.536], [-7.904, 5.207, 5.536], [-1.561, 6.782, 5.536], [-5.79, 6.782, 5.536], [-3.634, 7.44, 5.5], [-7.862, 7.44, 5.5], [-1.52, 4.549, 5.5], [-5.748, 4.549, 5.5], [-2.591, 1.156, 6.544], [-6.819, 1.156, 6.544], [-0.477, 2.84, 6.545], [-4.705, 2.84, 6.545], [-2.584, 3.463, 6.384], [-6.813, 3.463, 6.384], [-0.47, 0.533, 6.384], [-4.698, 0.533, 6.384], [-1.497, 5.187, 7.592], [-5.725, 5.187, 7.592], [-3.611, 6.803, 7.592], [-7.839, 6.803, 7.592], [-1.49, 7.508, 7.57], [-5.718, 7.508, 7.57], [-3.604, 4.482, 7.57], [-7.833, 4.482, 7.57], [-0.416, 1.181, 8.627], [-4.645, 1.181, 8.627], [-2.53, 2.816, 8.627], [-6.759, 2.816, 8.627], [-0.416, 3.495, 8.627], [-4.645, 3.495, 8.627], [-2.53, 0.502, 8.627], [-6.759, 0.502, 8.627], [-3.557, 5.181, 9.707], [-7.794, 5.181, 9.705], [-3.555, 7.482, 9.714], [-7.791, 7.482, 9.709], [-1.449, 6.813, 9.728], [-5.675, 6.81, 9.7], [-1.442, 4.511, 9.721], [-5.673, 4.507, 9.696], [-2.476, 1.173, 10.771], [-6.708, 1.185, 10.725], [-0.366, 2.818, 10.753], [-4.583, 2.809, 10.721], [-2.47, 3.497, 10.756], [-6.708, 3.498, 10.728], [-0.369, 0.493, 10.754], [-4.591, 0.502, 10.741], [-1.403, 5.158, 11.917], [-5.637, 5.165, 11.82], [-3.531, 6.847, 11.887], [-7.741, 6.82, 11.865], [-1.395, 7.502, 11.879], [-5.646, 7.515, 11.786], [-3.525, 4.494, 11.795], [-7.743, 4.479, 11.81], [-0.291, 1.218, 12.812], [-4.562, 1.171, 12.819], [-2.444, 2.827, 12.868], [-6.622, 2.784, 12.772], [-0.272, 3.443, 12.871], [-4.552, 3.44, 12.77], [-2.392, 0.568, 12.944], [-6.678, 0.575, 12.808], [-11.966, 7.64, 14.708], [-9.414, 6.919, 14.022], [-14.227, 6.928, 13.883], [-12.013, 5.116, 13.882], [-9.695, 4.164, 14.783], [-15.808, 4.929, 13.943], [-13.001, 10.769, 14.821], [-10.065, 9.492, 15.04], [-15.485, 9.368, 14.903], [-14.204, 8.031, 16.833], [-11.4, 8.378, 17.094], [-8.579, 8.133, 16.905], [-13.538, 5.433, 16.257], [-10.816, 5.774, 16.645], [-7.91, 5.554, 16.524], [-14.328, 2.934, 17.047], [-11.444, 3.126, 16.986], [-8.618, 2.946, 16.983], [-12.836, 6.982, 19.014], [-10.017, 6.982, 19.014], [-15.655, 6.982, 19.014], [-12.836, 4.317, 19.014], [-10.017, 4.317, 19.014], [-15.655, 4.317, 19.014], [-12.836, 9.646, 19.014], [-10.017, 9.646, 19.014], [-15.655, 9.646, 19.014], [-14.245, 8.314, 21.009], [-11.426, 8.314, 21.009], [-8.607, 8.314, 21.009], [-14.245, 5.65, 21.009], [-11.426, 5.65, 21.009], [-8.607, 5.65, 21.009], [-14.245, 2.985, 21.009], [-11.426, 2.985, 21.009], [-8.607, 2.985, 21.009]]}, "structure_relaxed_by_DFT": {"cell_angstrom": [[0.0, 7.993, 0.0], [-8.457, 0.0, 0.0], [0.0, 0.0, 26.509]], "elements": ["V", "V", "V", "V", "B", "B", "B", "B", "V", "V", "V", "V", "B", "B", "B", "B", "V", "V", "V", "V", "B", "B", "B", "B", "V", "V", "V", "V", "B", "B", "B", "B", "V", "V", "B", "B", "V", "V", "B", "B", "V", "V", "V", "V", "B", "B", "B", "B", "V", "V", "V", "V", "B", "B", "B", "B", "V", "V", "V", "V", "B", "B", "B", "B", "Al", "Al", "Al", "Al", "Al", "Al", "Al", "Al", "Al", "Al", "Al", "Al", "Al", "Al", "Al", "Al", "Al", "Al", "Al", "Al", "Al", "Al", "Al", "Al", "Al", "Al", "Al", "Al", "Al", "Al", "Al", "Al", "Al", "Al", "Al", "Al"], "positions_angstrom": [[-3.676, 5.207, 5.536], [-7.904, 5.207, 5.536], [-1.561, 6.782, 5.536], [-5.79, 6.782, 5.536], [-3.634, 7.44, 5.5], [-7.862, 7.44, 5.5], [-1.52, 4.549, 5.5], [-5.748, 4.549, 5.5], [-2.591, 1.156, 6.544], [-6.819, 1.156, 6.544], [-0.477, 2.84, 6.545], [-4.705, 2.84, 6.545], [-2.584, 3.463, 6.384], [-6.813, 3.463, 6.384], [-0.47, 0.533, 6.384], [-4.698, 0.533, 6.384], [-1.497, 5.187, 7.592], [-5.725, 5.187, 7.592], [-3.611, 6.803, 7.592], [-7.839, 6.803, 7.592], [-1.49, 7.508, 7.57], [-5.718, 7.508, 7.57], [-3.604, 4.482, 7.57], [-7.833, 4.482, 7.57], [-0.416, 1.181, 8.627], [-4.645, 1.181, 8.627], [-2.53, 2.816, 8.627], [-6.759, 2.816, 8.627], [-0.416, 3.495, 8.627], [-4.645, 3.495, 8.627], [-2.53, 0.502, 8.627], [-6.759, 0.502, 8.627], [-3.563, 5.174, 9.703], [-7.796, 5.177, 9.695], [-3.559, 7.484, 9.713], [-7.795, 7.488, 9.704], [-1.455, 6.814, 9.714], [-5.68, 6.812, 9.697], [-1.447, 4.503, 9.713], [-5.673, 4.5, 9.696], [-2.477, 1.182, 10.748], [-6.707, 1.187, 10.717], [-0.367, 2.81, 10.729], [-4.58, 2.8, 10.715], [-2.473, 3.494, 10.747], [-6.705, 3.491, 10.714], [-0.372, 0.494, 10.744], [-4.593, 0.498, 10.735], [-1.4, 5.142, 11.861], [-5.638, 5.149, 11.808], [-3.533, 6.848, 11.864], [-7.749, 6.832, 11.821], [-1.402, 7.494, 11.868], [-5.651, 7.501, 11.801], [-3.525, 4.492, 11.81], [-7.74, 4.475, 11.792], [-0.305, 1.213, 12.808], [-4.567, 1.166, 12.796], [-2.432, 2.809, 12.838], [-6.631, 2.769, 12.754], [-0.278, 3.425, 12.831], [-4.553, 3.428, 12.79], [-2.412, 0.568, 12.895], [-6.69, 0.577, 12.808], [-12.01, 7.708, 14.727], [-9.47, 6.875, 14.0], [-14.237, 6.913, 13.908], [-11.974, 5.127, 13.89], [-9.67, 4.111, 14.762], [-15.837, 4.947, 13.882], [-12.9, 10.65, 14.836], [-10.061, 9.5, 15.057], [-15.566, 9.434, 14.924], [-14.234, 8.118, 16.833], [-11.436, 8.459, 17.111], [-8.593, 8.11, 16.89], [-13.207, 5.567, 16.4], [-10.449, 5.932, 16.523], [-7.603, 5.554, 16.488], [-14.355, 3.082, 16.974], [-11.444, 3.277, 16.961], [-8.647, 2.979, 16.993], [-12.871, 7.04, 19.032], [-10.052, 7.04, 19.032], [-15.69, 7.04, 19.032], [-12.871, 4.375, 19.032], [-10.052, 4.375, 19.032], [-15.69, 4.375, 19.032], [-12.871, 9.704, 19.032], [-10.052, 9.704, 19.032], [-15.69, 9.704, 19.032], [-14.28, 8.372, 21.027], [-11.461, 8.372, 21.027], [-8.642, 8.372, 21.027], [-14.28, 5.707, 21.027], [-11.461, 5.707, 21.027], [-8.642, 5.707, 21.027], [-14.28, 3.043, 21.027], [-11.461, 3.043, 21.027], [-8.642, 3.043, 21.027]]}, "work_of_adhesion_is_capped": "The calculated work to part is larger than the metal's own work of cohesion, so the work of adhesion is the latter. The work to part is the interface's, and a margin of under about 0.1 J/m² doesn't settle which would break first.", "notes_on_the_results": {"warnings": ["The first layer's atoms have moved sideways against one another by 0.7 Å in rms, so that layer has turned or rearranged under the rest of the film, and the results are for that structure. In PET-MAD this placing takes 3.06 J/m² to part, against a median of 3.01 for all 16."]}, "run_times": ["search of a film's placings with PET-MAD (100 atoms): 66 s on 16 vCPUs (AMD EPYC).", "r²SCAN+rVV10 relaxation of a slab, 6 runs (36 to 100 atoms): 33 to 437 s each on 16 vCPUs (Intel Xeon)."]}